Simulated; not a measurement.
{"title": "Co-reactant's ligand exchange, on α-cristobalite SiO₂(101) with 4.9 single silanols per nm²: first InCl₃ monomer binds at O–H and loses Cl as HCl; and in this step H₂O replaces the grafted group's Cl with OH, releasing HCl", "sort": "co-reactant's ligand exchange", "process": "Steps of this sort occur in a co-reactant's half-cycle of atomic layer deposition. These molecules and this surface are one of many combinations that were calculated for comparison, and need not be a working process.", "equation": "O–InCl₂* + H₂O → O–InCl(OH)* + HCl", "notation": "A star marks what is bound to the surface. The atoms before a grafted atom count the surface's hydrogens that its ligands have taken, and it may be bonded to more.", "surface": "α-cristobalite SiO₂(101) with 4.9 single silanols per nm², carrying the product of O–H* + InCl₃ → O–InCl₂* + HCl. Its In atom is bonded to one O and one OH of the face's own", "molecules": ["InCl₃, indium trichloride", "H₂O, water", "HCl, hydrogen chloride"], "series": [{"series": "on several surfaces: first InCl₃ monomer binds at X–H and loses Cl as HCl; and in this step H₂O replaces the grafted group's Cl with OH, releasing HCl", "what_changes": "the surface", "here": "α-cristobalite SiO₂(101) with 4.9 single silanols per nm²"}, {"series": "on α-cristobalite SiO₂(101) with 4.9 single silanols per nm²: first MCl₃ binds at O–H and loses Cl as HCl; and in this step H₂O replaces the grafted group's Cl with OH, releasing HCl", "what_changes": "the central atom M", "here": "In"}, {"series": "on α-cristobalite SiO₂(101) with 4.9 single silanols per nm²: first InL₃ binds at O–H and loses L as HL; and in this step H₂O replaces the grafted group's L with OH, releasing HL", "what_changes": "the ligand L", "here": "Cl"}, {"series": "on α-cristobalite SiO₂(101) with 4.9 single silanols per nm²: first InCl₃ monomer binds at O–H and loses Cl as HCl; and in this step HY replaces the grafted group's Cl with Y, releasing HCl", "what_changes": "the molecule HY", "here": "H₂O"}, {"series": "on α-cristobalite SiO₂(101) with 4.9 single silanols per nm²: first InCl₃ monomer binds at O–H and loses Cl as HCl; and in this step H₂O replaces the grafted group's Cl with OH, releasing HCl, with or without a helper, whose own adsorption counts in energies from the gas", "what_changes": "the helping molecule", "here": "none"}], "method": {"slab": "The slab was cut from the bulk crystal, with two sheets of tetrahedra. Its lowest layers are held at the bulk's places, and their cut bonds are capped with H. Its top was annealed with the learned potential PET-MAD-S 1.6, and r²SCAN+rVV10 then chose among several forms. The cell has r²SCAN+rVV10's own lattice constants. For this record DFT relaxed all but the 40 held atoms of the slab's 114 (InSi₃₂H₁₅O₆₄Cl₂), in a periodic cell of 12.86 by 12.86 Å at 99° (1.63 nm²) that is 25 Å high. Any DFT that went into making the slab beforehand, as for its lattice constants, was done in our DFT code, another plane-wave PAW code.", "dft": "Plane-wave PAW DFT in VASP 6.6.1, with a cutoff of 500 eV, the Γ point alone, Gaussian smearing of 0.01 eV and a dipole correction. Each gas is one molecule in a box, at the same cutoff. The PAW datasets are VASP's Cl_h, H_GW, In_d, O_GW_new and Si, whose projectors are applied in real space on slabs. Structures were converged on r²SCAN+rVV10's own forces, to 0.03 eV/Å unless a doubt says otherwise, by our optimiser, in which a learned potential only chooses the next point. Each energy is then a single point from a fresh start, with its total moment held at a whole number. Where a closed shell on a slab had orbitals that polarise easily, or a narrow gap, a start with opposed moments was tried too, and a triplet if that won, if the gap was narrow or, in r²SCAN+rVV10, if one atom had filled and empty levels close together. A molecule with a small gap was tried at other total moments. Other methods began from r²SCAN+rVV10's moments, and on a slab kept an open shell's total. The lowest state is given, and that search can miss a lower one. The values in HSE06-D3(BJ), rev-vdW-DF2 and RPBE are such single points on r²SCAN+rVV10's structures, and not those methods' own minima or saddles. RPBE has no dispersion term, so can put a state that dispersion binds, as it does a large adsorbed molecule, far too high. Short launches in RPBE start each run, seed its spins, and print the charges of r²SCAN+rVV10's orbitals, which they then hold still. Their energies and forces, of which VASP can warn, aren't used.", "search": "Paths were searched with the potential PET-MAD (PET-MAD-S 1.6, learned from r²SCAN without spin), with D3(BJ) added. From 6 choices of reacting atoms it relaxed 209 poses with the bonds half made, tried to climb from 33 of them to saddles, and drove the bonds from 20 other starts, and found 28 paths, repeats included. The choices were of these sorts: at the grafted In, with the molecule's hydrogen going straight to the Cl; at the grafted In, with the molecule's proton passed on by an OH bonded to one Si; at the grafted In, with the molecule's proton passed on by an OH bonded to one In and one Si. A second learned potential made 163 further searches for saddles and relaxed 200 poses of the adsorbed gas. 5 of the lowest paths were then tried in DFT. The record gives one that runs downhill from the gas if there is one, and otherwise the lowest, preferring those without side reactions. Each saddle has a negative curvature in DFT, and was followed down on both sides. A lower path, or another reaction altogether, may exist. Any barrier between the gas and the path's start wasn't searched for in DFT.", "zero_point_terms": "They are harmonic, from the vibrations of 12 atoms at and around the reacting bonds, with all the others held. Each is for r²SCAN+rVV10's own states, and needn't suit a method whose value is between others. DFT's are from central differences of 0.03 Å, which soften the turning of an X–H, so that a free H₂'s or HF's reads up to about 200i cm⁻¹. "}, "known_errors": ["This sort of step missed our check against measurements. Against 4 measured apparent activation energies, of silanes with silica's OH and of water with Al–CH₃, with zero-point terms added, r²SCAN+rVV10 was off by 0.27 eV on average (31% of their mean size), and too low in 2. On the same structures the error was 0.26 eV (30%) in HSE06-D3(BJ), 0.28 eV (33%) in rev-vdW-DF2, 0.48 eV (56%) in RPBE. Of 5 differences over 0.3 eV between those cases, r²SCAN+rVV10 had the right sign in 3, and was off by 0.45 eV (55%) on average. One reference was measured in supercritical CO₂, and one is our slope through two measured rates. No barrier of a metal precursor, or on a nitride, was checked. As a rough test of energies, one molecule's ligand exchanges in r²SCAN+rVV10 released this share of a whole cycle's measured heat, which includes the film's condensation: 72% for Al₂O₃. These checks, and any counts of repeated searches, are from calculations in our DFT code, another code. On our DFT code's structures for 81 cases, VASP's barriers and energies differed from that code's by a mean 0.016 eV in r²SCAN+rVV10 (1.4% of their mean size), by 0.009 eV or less in HSE06-D3(BJ) and RPBE (under 1%), and by 0.031 eV in rev-vdW-DF2 (3%). In the 38 quickest of 64 cases that were repeated whole, r²SCAN+rVV10's values differed by a median 0.013 eV (1%). But three of those searches ended with another path or site, and had values up to fourfold, or 1.5 eV, apart.", "In 97 random steps of this kind, searched with one potential, a second search with twice the tries found a path more than 0.1 eV lower, or one with no barrier, in 16, where barriers averaged 0.9 eV. Three slower ones hadn't ended, and neither search can find a mechanism that wasn't among its routes.", "In our DFT code, a finer k-mesh moved barriers and reaction energies by under 0.01 eV on average (under 1%), and by 0.17 eV at most.", "Energies are electronic ones, extrapolated to no smearing, with no zero-point, thermal or entropy terms and no spin–orbit coupling. They hold for this slab and coverage, and the slab's size wasn't varied for this case."], "reacting_bonds": {"site_and_mechanism": "at the grafted In, with the molecule's proton passed on by an OH bonded to one Si", "bonds_to_form": ["In112–O115", "H116–O97", "H101–Cl113"], "bonds_to_break": ["O115–H116", "O97–H101"], "bonds_free_to_break_or_stay": ["In112–Cl113"]}, "outcome": "One saddle was found on the path. The path's largest rise is from the adsorbed complex to the products apart.", "values": [{"quantity": "barrier", "definition": "The energy of the saddle less that of the adsorbed complex. The path itself starts 0.35 eV above the latter, and no barrier between those two was calculated.", "eV": {"r²SCAN+rVV10": 1.34, "HSE06-D3(BJ)": 1.43, "rev-vdW-DF2": 1.27, "RPBE": 1.37}, "agreement": "The slab's 3 methods with dispersion span 0.16 eV, or 12% of r²SCAN+rVV10's value.", "zero_point_term_to_add_eV": {"r²SCAN+rVV10": -0.2}}, {"quantity": "saddle's energy from the gas", "definition": "The energy of the saddle less that of the reactants apart. It's negative where the saddle lies below the gas's level.", "eV": {"r²SCAN+rVV10": 0.38, "HSE06-D3(BJ)": 0.52, "rev-vdW-DF2": 0.39, "RPBE": 0.89}, "agreement": "The slab's 3 methods with dispersion agree on the sign, and span 0.14 eV, or 37% of r²SCAN+rVV10's value. RPBE, without dispersion, has the same sign as r²SCAN+rVV10.", "zero_point_term_to_add_eV": {"r²SCAN+rVV10": -0.11}}, {"quantity": "reverse barrier", "definition": "The energy of the saddle less that of the path's end.", "eV": {"r²SCAN+rVV10": 0.08, "HSE06-D3(BJ)": 0.12, "rev-vdW-DF2": 0.09, "RPBE": 0.18}, "agreement": "The slab's 3 methods with dispersion span 0.04 eV.", "zero_point_term_to_add_eV": {"r²SCAN+rVV10": -0.1}}, {"quantity": "largest rise", "definition": "Each method's own largest rise from one state to a later one, between the reactants and the products, among the states that it calculated. In r²SCAN+rVV10 it's from the adsorbed complex to the products apart.", "eV": {"r²SCAN+rVV10": 1.75, "HSE06-D3(BJ)": 1.78, "rev-vdW-DF2": 1.63, "RPBE": 1.37}, "agreement": "The slab's 3 methods with dispersion span 0.15 eV, or 9% of r²SCAN+rVV10's value.", "zero_point_term_to_add_eV": {"r²SCAN+rVV10": -0.15}}, {"quantity": "adsorption energy", "definition": "The energy of the adsorbed complex less that of the reactants apart. It's negative where the gas binds, before it reacts. Only places near the reacting sites were searched.", "eV": {"r²SCAN+rVV10": -0.96, "HSE06-D3(BJ)": -0.91, "rev-vdW-DF2": -0.88, "RPBE": -0.48}, "agreement": "The slab's 3 methods with dispersion agree on the sign, and span 0.08 eV, or 8% of r²SCAN+rVV10's value. RPBE, without dispersion, has the same sign as r²SCAN+rVV10.", "zero_point_term_to_add_eV": {"r²SCAN+rVV10": 0.09}}, {"quantity": "reaction energy", "definition": "The energy of the products apart less that of the reactants apart. It's negative where the step releases energy. The surface after was relaxed from this path's end, and may not be in its lowest form.", "eV": {"r²SCAN+rVV10": 0.8, "HSE06-D3(BJ)": 0.88, "rev-vdW-DF2": 0.75, "RPBE": 0.78}, "agreement": "The slab's 3 methods with dispersion agree on the sign, and span 0.13 eV, or 16% of r²SCAN+rVV10's value. RPBE, without dispersion, has the same sign as r²SCAN+rVV10.", "zero_point_term_to_add_eV": {"r²SCAN+rVV10": -0.06}}, {"quantity": "reaction energy to the lowest product found", "definition": "The same equation's energy, to the lowest product of a separate search over sites and conformers, which a learned potential proposed and DFT relaxed. No path to that product was calculated. This case's series take this value. Its route or site, before it relaxed: at the grafted In, with the molecule's proton passed on by an OH bonded to one In and one Si. In it O105 is bonded to H116, Si81 and In112; In112 is bonded to O98, O115, O105 and Cl113; O115 is bonded to H117 and In112; H116 is bonded to O105.", "eV": {"r²SCAN+rVV10": 0.73, "HSE06-D3(BJ)": 0.8, "rev-vdW-DF2": 0.69, "RPBE": 0.67}, "agreement": "The slab's 3 methods with dispersion agree on the sign, and span 0.11 eV, or 15% of r²SCAN+rVV10's value. RPBE, without dispersion, has the same sign as r²SCAN+rVV10."}, {"quantity": "reaction energy before anything leaves", "definition": "The energy of the path's end less that of the reactants apart.", "eV": {"r²SCAN+rVV10": 0.31, "HSE06-D3(BJ)": 0.4, "rev-vdW-DF2": 0.29, "RPBE": 0.72}, "agreement": "The slab's 3 methods with dispersion agree on the sign, and span 0.11 eV, or 35% of r²SCAN+rVV10's value. RPBE, without dispersion, has the same sign as r²SCAN+rVV10.", "zero_point_term_to_add_eV": {"r²SCAN+rVV10": -0.01}}, {"quantity": "desorption energy of what leaves", "definition": "The energy of the products apart less that of the path's end. It includes the surface's relaxation afterwards, and no barrier to it was searched for.", "eV": {"r²SCAN+rVV10": 0.49, "HSE06-D3(BJ)": 0.47, "rev-vdW-DF2": 0.46, "RPBE": 0.06}, "agreement": "The slab's 3 methods with dispersion agree on the sign, and span 0.03 eV, or 6% of r²SCAN+rVV10's value. RPBE, without dispersion, has the same sign as r²SCAN+rVV10.", "zero_point_term_to_add_eV": {"r²SCAN+rVV10": -0.05}}], "rate_constants": {"about": "log₁₀ of rates in s⁻¹ over one saddle at one site, by harmonic transition-state theory. Each takes its method's energies, and r²SCAN+rVV10's quantum vibrations of the atoms that the zero-point terms cover, with those under 50 cm⁻¹ raised to that. The spread is that of the methods with dispersion. It isn't the whole error, since tunnelling, other paths, anharmonic motion and the other atoms' entropy are left out. None is given where a barrier is too low for the theory, or from a molecule that the method binds by under 3kT. They haven't been checked against measurements, and aren't rates of growth or etching.", "tables": [{"of": "From the gas over the saddle. It's for a free site and an ideal gas at 1 Torr, and holds while adsorbed molecules mostly desorb again. None is given where they would mostly fill the site. The products lie above this saddle, so the whole step can be far slower.", "rates": [{"celsius": 200, "log10_per_second": {"r²SCAN+rVV10": -1.2, "HSE06-D3(BJ)": -2.7, "rev-vdW-DF2": -1.3, "RPBE": -6.6}, "spread_in_decades": 1.5}, {"celsius": 300, "log10_per_second": {"r²SCAN+rVV10": -0.8, "HSE06-D3(BJ)": -2.0, "rev-vdW-DF2": -0.8, "RPBE": -5.3}, "spread_in_decades": 1.2}, {"celsius": 400, "log10_per_second": {"r²SCAN+rVV10": -0.5, "HSE06-D3(BJ)": -1.5, "rev-vdW-DF2": -0.5, "RPBE": -4.3}, "spread_in_decades": 1.0}]}, {"of": "From the adsorbed complex over the saddle. The molecule can desorb instead, so this doesn't rank gases by how readily they react. The products lie above this saddle, so the whole step can be far slower.", "rates": [{"celsius": 100, "log10_per_second": {"r²SCAN+rVV10": -3.1, "HSE06-D3(BJ)": -4.4, "rev-vdW-DF2": -2.2, "RPBE": -3.6}, "spread_in_decades": 2.2}, {"celsius": 200, "log10_per_second": {"r²SCAN+rVV10": 0.1, "HSE06-D3(BJ)": -0.9, "rev-vdW-DF2": 0.9, "RPBE": -0.3}, "spread_in_decades": 1.8}, {"celsius": 300, "log10_per_second": {"r²SCAN+rVV10": 2.2, "HSE06-D3(BJ)": 1.4, "rev-vdW-DF2": 2.9, "RPBE": 1.9}, "spread_in_decades": 1.5}, {"celsius": 400, "log10_per_second": {"r²SCAN+rVV10": 3.7, "HSE06-D3(BJ)": 3.0, "rev-vdW-DF2": 4.3, "RPBE": 3.5}, "spread_in_decades": 1.3}]}]}, "notes": ["HSE06-D3(BJ)'s exact exchange is on VASP's coarser grid (PRECFOCK = Fast). "], "states": {"about": "All of these are r²SCAN+rVV10's, unless a key names another method. An atom's number is its place in the cell, and a bonded neighbour is any atom within about 1.3 times the sum of the covalent radii, which at a saddle can be a mere contact. Energies count from the surface before the step, with any arriving gas far away. An imaginary wavenumber is from DFT's curvature along a direction that the optimiser's model gave, so its size is roughly a lower limit. Stiff vibrations are the harmonic ones above 1300 cm⁻¹, of the atoms around the reacting bonds alone. A slab's gap and edges are those of the whole thin slab at its k-points, surface states and underside included, so they aren't the material's own. Where a molecule has no bound empty level, its LUMO is a state of its box. The dipole is the whole cell's, and is positive where its positive end is on top. Bader's charges are from VASP's smooth valence density, in basins that critic2 found, and in tests lay up to 0.23 e from those of our DFT code (about 6% of Si's, and 10% of H's). ", "in_order": [{"state": "the surface before the step", "is": "a minimum", "lengths_Å": {"H101–Cl113": 2.43, "O97–H101": 0.97, "In112–Cl113": 2.34}, "stiff_vibrations_per_cm": [3531, 3701], "bonded_neighbours_Å": {"O97": "H101 0.97, Si73 1.63", "H101": "O97 0.97", "In112": "O98 1.99, O105 2.24, Cl114 2.33, Cl113 2.34", "Cl113": "In112 2.34"}, "bader_charges_e": {"O97": -1.49, "H101": 0.67, "In112": 1.79, "Cl113": -0.58}, "gap_eV": {"r²SCAN+rVV10": 5.17, "HSE06-D3(BJ)": 6.32}, "band_edges_from_the_vacuum_eV": {"r²SCAN+rVV10": {"highest_filled": -8.28, "lowest_empty": -3.11}, "HSE06-D3(BJ)": {"highest_filled": -9.14, "lowest_empty": -2.83}}, "dipole_e_Å": -0.27}, {"state": "the arriving gas", "is": "a molecule of H₂O", "lengths_Å": {"O115–H116": 0.96}, "stiff_vibrations_per_cm": [1629, 3778, 3882], "bonded_neighbours_Å": {"O115": "H116 0.96, H117 0.96", "H116": "O115 0.96"}, "bader_charges_e": {"O115": -1.25, "H116": 0.62}, "homo_lumo_gap_eV": {"r²SCAN+rVV10": 7.19, "HSE06-D3(BJ)": 7.95}}, {"state": "the adsorbed complex", "is": "a minimum off the path, the lowest that was found with the gas whole, which may lie at another site", "energy_eV": -0.96, "lengths_Å": {"O115–H116": 0.98, "O115–H102": 1.42, "H116–O97": 1.78}, "stiff_vibrations_per_cm": [1414, 1666, 2096, 3454, 3623, 3741], "bonded_neighbours_Å": {"O97": "H101 0.97, Si73 1.63", "H102": "O105 1.06", "O115": "H117 0.97, H116 0.98", "H116": "O115 0.98"}, "bader_charges_e": {"O97": -1.51, "H102": 0.69, "O115": -1.32, "H116": 0.69, "sum over the atoms from the gas": 0.05}, "gap_eV": {"r²SCAN+rVV10": 5.27, "HSE06-D3(BJ)": 6.38}, "dipole_e_Å": -0.29}, {"state": "the path's start", "is": "a minimum", "energy_eV": -0.6, "lengths_Å": {"In112–O115": 2.29, "H116–O97": 1.92, "H101–Cl113": 2.93, "O115–H116": 0.98, "O97–H101": 0.97, "In112–Cl113": 2.41}}, {"state": "the saddle", "is": "a saddle", "energy_eV": 0.38, "lengths_Å": {"In112–O115": 2.05, "H116–O97": 1.08, "H101–Cl113": 1.51, "O115–H116": 1.38, "O97–H101": 1.27, "In112–Cl113": 3.72}, "angles_deg": {"H116–O115–In112": 117, "Cl113–In112–O115": 63, "O115–H116–O97": 168, "H101–O97–H116": 95, "O97–H101–Cl113": 164, "In112–Cl113–H101": 77}, "imaginary_wavenumber_per_cm": 502, "stiff_vibrations_per_cm": [1507, 1911, 2716, 3764], "bonded_neighbours_Å": {"O97": "H116 1.08, Si73 1.64", "H101": "Cl113 1.51", "In112": "O98 2.01, O115 2.05, O105 2.19, Cl114 2.32", "Cl113": "H101 1.51", "O115": "H117 0.97, In112 2.05", "H116": "O97 1.08"}, "bader_charges_e": {"O97": -1.46, "H101": 0.54, "In112": 1.86, "Cl113": -0.57, "O115": -1.25, "H116": 0.68}, "gap_eV": {"r²SCAN+rVV10": 4.7, "HSE06-D3(BJ)": 5.7}, "dipole_e_Å": -0.41}, {"state": "the path's end", "is": "a minimum", "energy_eV": 0.31, "lengths_Å": {"In112–O115": 2.02, "H116–O97": 1.0, "H101–Cl113": 1.32, "O115–H116": 1.62, "O97–H101": 1.79, "In112–Cl113": 4.01}, "stiff_vibrations_per_cm": [2425, 2975, 3178, 3781], "bonded_neighbours_Å": {"O97": "H116 1.00, Si73 1.62", "H101": "Cl113 1.32", "In112": "O98 2.01, O115 2.02, O105 2.21, Cl114 2.33", "Cl113": "H101 1.32", "O115": "H117 0.96, In112 2.02", "H116": "O97 1.00"}, "bader_charges_e": {"O97": -1.5, "H101": 0.43, "In112": 1.85, "Cl113": -0.41, "O115": -1.26, "H116": 0.69}, "gap_eV": {"r²SCAN+rVV10": 5.17, "HSE06-D3(BJ)": 6.34}, "dipole_e_Å": -0.14}, {"state": "the surface after the step", "is": "a minimum", "lengths_Å": {"In112–O115": 2.02, "H116–O97": 0.99, "O115–H116": 1.7}, "stiff_vibrations_per_cm": [3200, 3505, 3796], "bonded_neighbours_Å": {"O97": "H116 0.99, Si73 1.62", "In112": "O98 2.00, O115 2.02, O105 2.23, Cl114 2.33", "O115": "H117 0.96, In112 2.02", "H116": "O97 0.99"}, "bader_charges_e": {"O97": -1.51, "In112": 1.84, "O115": -1.26, "H116": 0.69}, "gap_eV": {"r²SCAN+rVV10": 5.14, "HSE06-D3(BJ)": 6.29}, "band_edges_from_the_vacuum_eV": {"r²SCAN+rVV10": {"highest_filled": -8.05, "lowest_empty": -2.92}, "HSE06-D3(BJ)": {"highest_filled": -8.93, "lowest_empty": -2.63}}, "dipole_e_Å": -0.07}, {"state": "the leaving gas", "is": "a molecule of HCl", "lengths_Å": {"H101–Cl113": 1.28}, "stiff_vibrations_per_cm": [2970], "bonded_neighbours_Å": {"H101": "Cl113 1.28", "Cl113": "H101 1.28"}, "bader_charges_e": {"H101": 0.3, "Cl113": -0.3}, "homo_lumo_gap_eV": {"r²SCAN+rVV10": 7.79, "HSE06-D3(BJ)": 8.31}}]}, "structures": {"about": "Positions in Å of the reacting groups and the atoms that hold them, with the vacuum along +z. The slab is periodic in its plane, so two bonded atoms may be printed a cell apart. The minima and saddles are r²SCAN+rVV10's.", "the path's start": "Si73 4.87 7.40 12.41; O97 4.74 7.96 13.94; O98 1.59 11.18 13.84; H101 5.52 8.20 14.45; O105 4.76 11.74 14.21; In112 2.91 10.96 15.37; Cl113 4.75 10.04 16.61; Cl114 2.19 12.88 16.55; O115 2.34 8.75 15.28; H116 3.16 8.29 14.98; H117 1.65 8.52 14.64", "the saddle": "Si73 4.88 7.42 12.43; O97 4.89 8.06 13.95; O98 1.39 11.28 13.76; H101 5.69 8.72 14.67; O105 4.78 11.62 14.21; In112 2.87 11.04 15.10; Cl113 6.28 9.68 15.69; Cl114 2.63 12.70 16.69; O115 3.03 8.99 15.23; H116 3.99 8.39 14.46; H117 2.17 8.58 15.08", "the path's end": "Si73 4.90 7.44 12.43; O97 5.05 8.09 13.91; O98 1.33 11.30 13.75; H101 6.17 8.96 15.01; O105 4.78 11.63 14.21; In112 2.81 11.14 15.09; Cl113 6.54 9.88 15.89; Cl114 2.62 12.96 16.52; O115 3.22 9.18 15.41; H116 4.26 8.43 14.42; H117 2.40 8.67 15.48"}, "run_times": ["search for the lowest product with the learned potential PET-MAD and D3(BJ), 2 runs (116 to 117 atoms): 379 to 577 s each on 16 vCPUs (AMD EPYC).", "first guesses at the step's saddles with the learned potential PET-MAD and D3(BJ), 2 runs (116 to 117 atoms): 306 to 335 s each on 16 vCPUs (Intel Xeon).", "relaxations with a learned potential, and not DFT, 3 runs (114 to 117 atoms): 24 to 48 s each on one shared H100.", "checks of the proposed structures with the learned potential PET-MAD and D3(BJ), 3 runs (116 to 117 atoms): 56 to 231 s each on 8 vCPUs (AMD EPYC, Intel Xeon).", "r²SCAN+rVV10 relaxation in VASP, with the learned potential PET-MAD choosing the steps, 15 runs (112 to 117 atoms): 324 to 3,315 s each on 32 vCPUs (AMD EPYC, Intel Xeon).", "r²SCAN+rVV10 single point in VASP, after a rough start in RPBE, 18 runs (112 to 117 atoms): 189 to 447 s each on 32 vCPUs (AMD EPYC, Intel Xeon).", "r²SCAN+rVV10 relaxation of a molecule in VASP, with the learned potential PET-MAD choosing the steps, 3 runs (2 to 4 atoms): 59 to 92 s each on 8 vCPUs (AMD EPYC, Intel Xeon).", "r²SCAN+rVV10 single point of a molecule in VASP, after a rough start in RPBE, 3 runs (2 to 4 atoms): 86 to 108 s each on 8 vCPUs (AMD EPYC, Intel Xeon).", "search for the step's paths with the learned potential PET-MAD and D3(BJ) (117 atoms): 6,922 s on 16 vCPUs (AMD EPYC).", "searches for saddles and their ends with a learned potential, and not DFT, 3 runs (117 atoms): 33 to 373 s each on one shared H100.", "turning groups about their bonds, with no energies: 3 s on 4 vCPUs (AMD EPYC).", "r²SCAN+rVV10 search for saddles and their ends in VASP, with the learned potential PET-MAD choosing the steps (117 atoms): 7,619 s on 32 vCPUs (AMD EPYC).", "rev-vdW-DF2 single point in VASP, after a rough start in RPBE, 6 runs (114 to 117 atoms): 161 to 221 s each on 16 vCPUs (AMD EPYC, Intel Xeon).", "RPBE single point in VASP, after a rough start in RPBE, 6 runs (114 to 117 atoms): 119 to 235 s each on 16 vCPUs (AMD EPYC, Intel Xeon).", "HSE06-D3(BJ) single point in VASP, after a rough start in RPBE, 6 runs (114 to 117 atoms): 255 to 557 s each on 32 vCPUs (AMD EPYC, Intel Xeon).", "rev-vdW-DF2 single point of a molecule in VASP, after a rough start in RPBE, 2 runs (2 to 3 atoms): 28 to 31 s each on 8 vCPUs (AMD EPYC, Intel Xeon).", "RPBE single point of a molecule in VASP, after a rough start in RPBE, 2 runs (2 to 3 atoms): 12 to 17 s each on 8 vCPUs (AMD EPYC, Intel Xeon).", "HSE06-D3(BJ) single point of a molecule in VASP, after a rough start in RPBE, 2 runs (2 to 3 atoms): 25 to 30 s each on 8 vCPUs (AMD EPYC).", "r²SCAN+rVV10 force constants by finite differences in VASP, 5 runs (114 to 117 atoms): 4,360 to 5,981 s each on 32 vCPUs (AMD EPYC, Intel Xeon).", "r²SCAN+rVV10 force constants by finite differences in VASP, 2 runs (2 to 3 atoms): 290 to 363 s each on 8 vCPUs (AMD EPYC, Intel Xeon)."]}